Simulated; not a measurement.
{"formula": "Ni3O4", "space_group": "Cmmm", "property": "dielectric response", "method": {"name": "PBEsol+U (U = 6.2 eV on Ni) perturbation theory, at 0 K, in its magnetic order", "program": "dft", "known_error": "In our tests of PBEsol on magnetic insulators, nearly all with a U, the electronic permittivity was typically 17% above the measured one (17 crystals, whose mean errors ran from 5 to 40%), and the static one typically 15% off, mostly too high, and at worst by about 43% (19, many measured at room temperature)."}, "notes": ["The indices and the reflectance, at normal incidence, hold well below the gap and above the vibrations, and the polarisability is by Clausius and Mossotti's relation. A single permittivity is a mean over directions, and the single index and the reflectance follow from the mean electronic permittivity. The principal indices are listed lowest first, and the birefringence is their spread.", "Tensors have x along a and y in the plane of a and b, and a Born tensor is that of the atom at its site's listed position, with a row for each direction of the field. An element's sites are numbered in the structure's order.", "The listed frequencies are harmonic, at Γ and transverse, with each degenerate set given once. Stability away from Γ wasn't calculated.", "The remaining notes are on the crystal's structure and ground state.", "In our tests on oxides of divalent Mn or Ni, the gap in r²SCAN with a U was mostly too narrow, by up to 1.8 eV.", "r²SCAN+U can choose the wrong magnetic order, or give one to a crystal that really has none."], "caution": "Some of these results are doubtful; see the notes after them.", "values": {"static_permittivity": 10.3, "electronic_permittivity": 6.66, "ionic_permittivity": 3.62, "refractive_index": 2.58, "principal_refractive_indices": [2.284, 2.508, 2.913], "birefringence": 0.629, "reflectance_below_the_gap": 0.195, "electronic_polarisability_Å3_per_formula_unit": 10.9, "static_permittivity_tensor": [[8.16, 0, 0], [0, 9.23, 0], [0, 0, 13.5]], "electronic_permittivity_tensor": [[5.22, 0, 0], [0, 6.29, 0], [0, 0, 8.48]], "born_charges_e": [{"site": "Ni1", "mean": 2.22, "tensor": [[0.66, 0, 0], [0, 1.82, 0], [0, 0, 4.18]]}, {"site": "Ni2", "mean": 2.14, "tensor": [[2.24, 1.05, 0], [1.32, 2.08, 0], [0, 0, 2.09]]}, {"site": "O1", "mean": -1.54, "tensor": [[-0.87, 0, 0], [0, -1.22, 0], [0, 0, -2.52]]}, {"site": "O2", "mean": -1.71, "tensor": [[-1.7, 0, 0], [0, -1.76, 0], [0, 0, -1.66]]}], "infrared_active_frequencies_cm-1": [174, 222, 249, 278, 337, 471, 473, 535, 547, 608, 632], "permittivity_that_each_adds": [0.07, 0.4, 0.01, 0.41, 0.62, 0.28, 0.43, 0.04, 0.98, 0.31, 0.07], "other_optical_frequencies_cm-1": [206, 356, 383, 489, 502, 570, 573], "highest_polar_longitudinal_frequency_cm-1": 659}, "structure": {"cell": {"a": 5.942, "b": 8.202, "c": 2.847}, "sites": [["Ni", "2a", 0, 0, 0], ["Ni", "4f", 0.25, 0.25, 0.5], ["O", "4h", 0.2067, 0, 0.5], ["O", "4i", 0, 0.227, 0]], "relaxed_in": "r²SCAN+U (U = 2.4 eV on Ni)", "starting_structure": "a calculated one from the Materials Project"}, "ground_state": {"method": "r²SCAN+U", "program": "dft", "energy_above_hull_meV_per_atom": 10, "magnetic_order": "antiferromagnetic"}, "notes_on_the_results": {"notes": ["Perturbation theory here doesn't take r²SCAN+U with spin, so the crystal was relaxed again in PBEsol+U, with a U of 6.2 eV on Ni. These results are for that crystal, and the structure that is given is the one from which it began. The new cell is 0.3% larger, and its gap on the k-mesh is 1.22 eV.", "Of the 3.62 that the ions add to the mean permittivity, 0.98 comes from the vibration at 547 cm⁻¹ (kinetic energy 64% O and 36% Ni), 0.62 from that at 337 cm⁻¹ (85% Ni and 15% O) and 0.43 from that at 473 cm⁻¹ (89% O and 11% Ni). The lowest vibration that adds 0.1 or more is at 222 cm⁻¹ (81% Ni and 19% O), and adds 0.40. The polar vibrations' mean frequency, weighted by what each adds and taken over inverse squares, is 365 cm⁻¹. That leaves out those under 222 cm⁻¹, which together add only 0.07.", "The lowest optical vibration's kinetic energy is 91% Ni, and the highest one's 62% O and 38% Ni.", "With so narrow a gap the electronic permittivity can be far off.", "The structure's symmetry forbids piezoelectricity."]}, "run_times": {"this_property": ["PBEsol+U single point, 2 runs (14 atoms, spin-polarised): 21 s (4×4×4 k-mesh) and 26 s (300 k-points) on 4 vCPUs.", "PBEsol+U relaxation (14 atoms, 4×4×4 k-mesh, spin-polarised, 4 steps): 54 s on 4 vCPUs (Intel Xeon).", "PBEsol+U single point with band energies (14 atoms, 300 k-points, bands at 73 k-points, spin-polarised): 41 s on 16 vCPUs (AMD EPYC).", "PBEsol+U single point with band energies (14 atoms, 300 k-points, bands at 9 k-points, spin-polarised): 73 s on 4 vCPUs (AMD EPYC).", "PBEsol+U DFPT Γ-point phonons, permittivity and Born charges with their ground state (14 atoms, 192 k-points, 384-point k-mesh for the field's response in a reduced basis, spin-polarised): 8.4 min on 16 vCPUs (AMD EPYC).", "Together these used 2.6 vCPU-hours."]}}